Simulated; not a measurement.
{"formula": "ReCl3", "space_group": "R-3m", "property": "relaxed structure and ground state", "method": {"name": "BLYP", "program": "dft", "in_general": "The crystal is relaxed with density functional theory in a plane-wave PAW code, using BLYP, a GGA functional, with spin. DFT starts from a learned potential's guess (PET-MAD or PET-OMat) where that lies near the starting structure, and from the starting structure too where the guess goes far. A few collinear magnetic orders are tried wherever a moment survives, and the relaxation keeps the starting symmetry unless such an order lowers it. All this is at 0 K, for perfectly ordered crystals, without zero-point energy, spin–orbit coupling, a Hubbard U or long-range dispersion forces."}, "caution": "Some of these results are doubtful; see the notes after them.", "structure": {"cell": {"a": 10.637, "c": 40.261}, "sites": [["Re", "18h", 0.0771, 0.9229, 0.3023], ["Cl", "18h", 0.1055, 0.8945, 0.247], ["Cl", "18h", 0.1061, 0.8939, 0.361], ["Cl", "18h", 0.1539, 0.8461, 0.6973]], "relaxed_in": "BLYP", "starting_structure": "a measured one from the Crystallography Open Database", "before_relaxation": {"space_group": "R-3m", "cell": {"a": 10.33, "c": 20.36}, "sites": [["Re", "18h", 0.0803, 0.9197, 0.2738], ["Cl", "18h", 0.0957, 0.9043, 0.1622], ["Cl", "18h", 0.1041, 0.8959, 0.3898], ["Cl", "18h", 0.1585, 0.8415, 0.7213]]}}, "values": {"volume_Å3_per_atom": 54.79, "density_g_per_cm3": 2.22, "formation_energy_eV_per_atom": -0.775, "band_gap_eV": 1.15, "least_direct_gap_eV": 1.16, "magnetic_order": "none"}, "measured": ["The calculation began from the structure of COD 4343759 (Cotton and Mague, Inorganic Chemistry 3, 1402, 1964)."], "notes_on_the_results": {"notes": ["Relaxed ReCl₃: space group R-3m, 24 atoms in the primitive cell, 54.79 Å³ per atom, 2.22 g/cm³", "Neighbours: Re has 5 Cl (4 at 2.29 to 2.46 and 1 at 2.77 Å) and 2 Re at 2.46 Å. Cl1 has 1 Re at 2.29 Å. Cl2 has 2 Re at 2.42 and 2.77 Å (106° apart). Cl3 has 2 Re at 2.46 Å (60° apart).", "The strongest bonds, judged by their lengths, form layers, and the shortest contact between those is Cl–Cl at 7.71 Å.", "DFT ends in this structure from a learned potential's guess. From the starting structure it ends in a similar one, which isn't clearly lower.", "Formation energy: −0.775 eV per atom, from hcp Re (space group P6_3/mmc) and Cl₂ molecules.", "Magnetism: no moments. No lower state came from starting with parallel or opposed spins.", "Band gap (BLYP): 1.15 eV, indirect, from the zone-boundary point k = (0.5, 0, 0.5) to the zone-boundary point k = (0, 0, 1.5). The least direct gap is 1.16 eV, at the zone-boundary point k = (0.5, 0, 0.5). Here k is in the reciprocal axes of the conventional cell."], "on_the_method": {"caveats": ["Its layers, chains or molecules are all but unbound in this functional, so its volume probably depends on where the relaxation stopped."]}}, "run_times": {"this_calculation": ["BLYP single point, 6 runs (24 atoms): from 13 s (2×2×2 k-mesh, light settings) to 32 s (2×2×2 k-mesh, spin-polarised, light settings) on 4 vCPUs (AMD EPYC), summing to 2.1 min.", "BLYP relaxation, 7 runs (24 atoms): from 6 s (16 k-points, 2 steps) to 54 s (3×3×3 k-mesh, 29 steps) on 16 vCPUs, summing to 2.5 min.", "BLYP relaxation (24 atoms, 3×3×3 k-mesh, 15 steps): 52 s on 4 vCPUs (AMD EPYC).", "BLYP single point with band energies, 2 runs (24 atoms, 16 k-points): 13 s (bands at 46 k-points) and 14 s (bands at 28 k-points) on 16 vCPUs (AMD EPYC).", "Together these used 59 vCPU-minutes."]}}